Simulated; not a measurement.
{"formula": "YB6", "space_group": "Pm-3m", "property": "the elastic constants, and the bulk, shear and Young's moduli", "method": {"name": "small strains, starting from the crystal as relaxed in PBEsol", "program": "our DFT code", "run_in": "PBEsol", "as_run": ["Our DFT code strained the relaxed crystal, in PBEsol."], "in_general": "The cell is strained slightly along each independent direction, its atoms are relaxed, and the elastic constants are read from the stresses, in the ground state's own method and magnetic order. The moduli are Hill's means for a dense polycrystal at 0 K. They say how a perfect crystal gives at first, and nothing of when it yields or breaks. Our DFT code, VASP or ABINIT gives the forces and stresses, and our own scripts fit the constants to them. Outside our DFT code they also relax the atoms, and they correct VASP's stress for its cutoff."}, "notes": ["Our DFT code strained the relaxed crystal, in PBEsol."], "caution": "Some of these results are doubtful; see the notes after them.", "structure": {"cell": {"a": 4.075}, "sites": [["Y", "1a", 0, 0, 0], ["B", "6f", 0.1988, 0.5, 0.5]], "relaxed_in": "PBEsol", "starting_structure": "a calculated one from the Materials Project"}, "values": {"bulk_modulus_in_GPa": 178, "shear_modulus_in_GPa": 78, "Young's_modulus_in_GPa": 204}, "notes_on_the_results": {"notes": ["Elastic constants in GPa (atoms relaxed under strains of about 2%): C₁₁ = 473, C₁₂ = 30.7, C₄₄ = 31.9.", "A polycrystal, by Hill's mean: bulk modulus 178 GPa, shear modulus 78.0 GPa, Young's modulus 204 GPa, Poisson's ratio 0.31. The crystal is so anisotropic that the mean is only a rough guide, since Reuss's and Voigt's bounds put the shear modulus between 48.5 and 108 GPa."]}, "run_times": {"this_calculation": ["Our DFT code, PBEsol relaxation in a fixed cell for the elastic constants, 2 runs (7 atoms, 17×17×17 k-mesh, 5 steps): 11 to 24 s each on 16 vCPUs."]}}